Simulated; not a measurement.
{"formula": "Mg2TeS", "space_group": "P3m1", "property": "Pockels effect", "method": {"name": "r²SCAN perturbation theory for χ⁽²⁾, the Raman tensors and the Born charges, and r²SCAN+rVV10 finite displacements for the vibrations at Γ, in a clamped cell at 0 K and at low optical frequency", "program": "The DFT code, with our own scripts for combining those by Veithen, Gonze and Ghosez's formula", "known_error": "In our tests on ten bulk crystals with gaps over 1.5 eV in r²SCAN, a main entry was typically 16% from the measured one and 0.6 to 1.3 times it, but three or four times off against films of AlN and GaN, and other entries were rougher."}, "notes": ["r is in Voigt's notation, with x along a and z along c. Symmetry gives the entries that aren't listed, and all change sign in the inverted crystal.", "Each largest value is over all polarisations of the light and directions of the field. The field's sense, which isn't given, is the one that makes r positive, and its parts' signs follow that.", "A field E changes the refractive index n by −n³rE/2.", "The values leave out spin–orbit coupling.", "The remaining notes are on the crystal's structure and ground state.", "The gap in r²SCAN+rVV10 is typically 20 to 30% too narrow, by our tests.", "With spin–orbit coupling a gap in r²SCAN+rVV10 is usually too narrow, so it needn't be nearer the real one than the gap without."], "caution": "The crystal's structure or ground state is in some doubt; see the notes after the results.", "structure": {"cell": {"a": 4.275, "c": 6.96}, "sites": [["Mg", "1a", 0, 0, 0], ["Mg", "1b", "1/3", "2/3", 0.4371], ["Te", "1a", 0, 0, 0.5984], ["S", "1b", "1/3", "2/3", 0.0867]], "relaxed_in": "r²SCAN+rVV10", "starting_structure": "a calculated one from the Open Quantum Materials Database"}, "values": {"largest_r_pm_per_V": 2.22, "largest_n3r_pm_per_V": 21.5, "largest_n3r_over_the_permittivity_along_the_field_pm_per_V": 2.78, "of_the_largest_r": {"light_polarised": "along c", "field": "along c", "electrons_part_pm_per_V": -0.31, "ions_part_pm_per_V": 2.54, "clamped_permittivity_along_the_field": 7.74, "vibrations_that_give_most": [{"frequency_cm-1": 244, "part_pm_per_V": 2.89, "kinetic_energy": "82% on Mg and 17% on S"}]}, "r_pm_per_V": {"r33": -2.22, "r13": -0.3, "r22": 0.21, "r51": 0.04}, "electrons_parts_pm_per_V": {"r33": 0.31, "r13": -0.34, "r22": 0.16, "r51": -0.33}, "ions_parts_pm_per_V": {"r33": -2.54, "r13": 0.03, "r22": 0.05, "r51": 0.37}, "refractive_indices_for_light_polarised": {"across c": 2.116, "along c": 2.132}}, "ground_state": {"method": "r²SCAN+rVV10", "program": "dft", "energy_above_hull_meV_per_atom": 91, "magnetic_order": "none"}, "notes_on_the_results": {"notes": ["The electrons' response keeps r²SCAN's own gap, which is about 2.2 eV on its k-mesh, though a mesh can miss the band edges. The cell is clamped, as above its acoustic resonances, so the part that a piezoelectric strain adds is left out.", "The product n³r is largest for about the same light and field as r.", "The ratio of n³r to the clamped permittivity along the field is largest for about the same light and field as r.", "The remaining notes are on the crystal's structure and ground state.", "Another structure of this formula, one from Alexandria in space group I-42d, lies 35 meV per atom below the crystal."]}, "run_times": {"this_property": ["r²SCAN DFPT Raman tensors and χ⁽²⁾ with their ground state (4 atoms, 144 k-points, 486-point k-mesh for the density and further k-points of its own for the field's response): 30 s on 16 vCPUs (AMD EPYC).", "r²SCAN+rVV10 finite-difference Γ-point phonons with their ground state (4 atoms, 196 k-points): 12 s on 16 vCPUs (AMD EPYC).", "r²SCAN DFPT permittivity and Born charges with their ground state (4 atoms, 196 k-points, further k-points of its own for the field's response): 29 s on 4 vCPUs (Intel Xeon).", "Together these used 13 vCPU-minutes."]}}